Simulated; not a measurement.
{"film": "amorphous In–Ga–Zn oxide (In:Ga:Zn = 4:2:3)", "defect": "one added H", "method": "Plane-wave PAW DFT in VASP 6.6.1, with the potentials In_d, Ga_d_GW, Zn, O and H, at 450 eV, in a periodic amorphous cell of about 72 metal atoms, made self-consistent at the one k-point (¼, ¼, ¼). Each run begins with a rough one in PBEsol, which in a charged cell gives a BRMIX warning, as it starts from neutral atoms. Every run is a single point at a structure that r²SCAN relaxed in our DFT code, in a cell that a learned potential had quenched. A defect's structure is a minimum from a search about one site. It needn't be the lowest there, nor its charge the stable one. The cell has one defect for about 100 O, and a uniform background cancels any charge. Its O are matched to the perfect film's by the least movement, which also names any vacant site, and a distance from the defect is from the nearest of that site and its H. r²SCAN and LAK are meta-GGAs, and HSE06 is a screened hybrid. A quadrupole coupling, as NMR sees it, is C_Q = eQV_zz/h, where V_zz is the largest principal value in size of the electric field gradient at the nucleus, with the atoms at rest and no spin. η is that tensor's asymmetry, from 0 to 1, and near 1 the sign of C_Q means little. Q is 2.85783 for ²H, −25.58 for ¹⁷O, 772 for ¹¹⁵In, 107 for ⁷¹Ga and 122 for ⁶⁷Zn, in mb (Pyykkö, Mol. Phys. 116, 1328, 2018), the last good to 8%. The cores are frozen, so their polarisation is left out. The atoms described are any H, any hydroxyl's O, the nearest metal to any H on metal and, where electrons are trapped, the nearby metal or pair of metals whose spheres gain most s electrons in r²SCAN. Beside an H, those must also match the metals that hold the electrons in our DFT code. If that leaves no O or no metal, the most changed one is added, which is that within 4 Å whose 1s level the defect moves most, up or down. In, Ga and Zn count as bonded to O within 2.65, 2.35 and 2.5 Å, and to H within 2.45, 2.2 and 2.25, and H to O within 1.3.", "film's_making": "The film is modelled by 6 cubic, periodic and stoichiometric cells of 168 atoms, with no surface and no hydrogen of their own. A learned potential cooled each from a melt, at 10 K/ps from 1,900 to 700 K, at no pressure. 2 more of this film's cells were dropped for beginning to crystallise. r²SCAN relaxed the cells to zero pressure, though a cube keeps a shear stress of about 1 GPa, and aged them: it put a vacancy (neutral, and +2) or a proton at each O, or a hydride beside each metal atom, relaxed, undid that and relaxed again, and kept any form that was over 0.04 eV lower with no O–O or metal–metal bond. A wider search can still find lower ones. A sputtered or ALD film isn't made so, and its structure may differ.", "known_errors": "Against PySCF's r²SCAN with all electrons in 11 small molecules, the gradients at In, Ga and Zn were on average 10 to 12% too small with the usual potentials, and 2 to 4% with semicore ones, which free the next s and p shells. With either they were about 4% too small at O, and 3% too large at H. In four cells of amorphous InGaZnO₄, semicore potentials raised In's by 10%, Ga's by 9% and Zn's by 4%. No value here is corrected for that. In five defects' cells with the usual potentials, a cutoff of 600 eV or four k-points moved an element's in r²SCAN by under 1% on average. No larger cell was tried, and no second code has repeated a film.", "lab_check": "Against seven measured couplings of Zn, Ga and O in crystalline oxides and hydroxides, r²SCAN's median miss was 20%, which misses our bar of 15%, LAK's 20% and HSE06's 18%. r²SCAN's were 20 to 26% too small at three Ga, 43% at the one Zn, and up to 17% too large at three O. With semicore potentials, which we tried afterwards, its median miss was 18%. We found none at In or H, or in a film.", "series": "Quadrupole couplings: added H atoms in amorphous In–Ga–Zn oxide (In:Ga:Zn = 4:2:3)", "cell": {"name": "cell 6, site 136", "atoms_with_no_defect": "In32 Ga16 Zn24 O96", "side_Å": 13.03, "film's_density_g/cm³": 6.04}, "charge": "+1", "hydrogen_is": "a hydroxyl", "atoms_within_4_Å_of_the_defect_or_described_below,_by_their_numbers_in_this_cell,_xyz_in_Å": "H 168: 0.00 0.00 0.00; O 141: 0.59 -0.79 -0.01; O 100: -1.51 1.24 -0.15; Zn 59: 2.47 -0.32 0.38; In 0: -0.60 -2.41 0.79; In 31: -2.16 0.06 -1.86; O 106: -0.62 -1.19 -2.65; O 163: -1.82 -1.19 2.06; O 98: 2.52 0.24 -1.68; In 28: 1.37 -1.43 -2.39; Ga 36: -2.50 1.53 1.38; Ga 34: -0.37 -0.86 3.19; O 72: 0.75 0.60 3.22; Zn 57: -1.24 2.93 -1.31; O 136: -1.95 -2.78 -0.73; O 139: 0.62 -2.29 2.54; O 140: 3.23 0.88 1.76; In 15: 2.24 2.30 -2.09; O 151: -1.80 1.66 3.10; O 122: 2.54 -2.75 -1.34", "nuclei": [{"nucleus": "²H of atom 168", "is": "a hydroxyl's H", "neighbours_(and_how_many_O_each_metal_has)": "nearest O at 0.982 and 1.96 Å; its O has Zn at 1.98 Å (4 O), In at 2.17 Å (5 O), In at 2.58 Å (5 O)", "C_Q_MHz": {"r²SCAN": 0.245, "LAK": 0.244, "HSE06": 0.246}, "η": {"r²SCAN": 0.06, "LAK": 0.06, "HSE06": 0.06}}, {"nucleus": "¹⁷O of atom 141", "is": "a hydroxyl's O", "neighbours_(and_how_many_O_each_metal_has)": "Zn at 1.98 Å (4 O), In at 2.17 Å (5 O), In at 2.58 Å (5 O); H at 0.982 Å", "from_the_defect_Å": 0.98, "in_the_perfect_film": "Zn at 1.87 Å (4 O), In at 2.04 Å (5 O), In at 2.12 Å (5 O)", "moved_from_there_Å": 0.58, "in_the_perfect_film_in_r²SCAN": {"C_Q_MHz": 4.67, "η": 0.52}, "C_Q_MHz": {"r²SCAN": 5.73, "LAK": -5.97, "HSE06": 5.81}, "η": {"r²SCAN": 0.99, "LAK": 0.91, "HSE06": 0.98}}, {"nucleus": "¹¹⁵In of atom 0", "is": "the most changed metal within 4 Å", "neighbours": "O at 2.06, 2.12, 2.14, 2.14 and 2.17 Å; nearest metal Ga at 2.87 Å", "from_the_defect_Å": 2.61, "in_the_perfect_film": "O at 2.04, 2.06, 2.15, 2.17 and 2.17 Å; nearest metal Ga at 2.87 Å", "moved_from_there_Å": 0.09, "in_the_perfect_film_in_r²SCAN": {"C_Q_MHz": -122, "η": 0.37}, "C_Q_MHz": {"r²SCAN": 273, "LAK": 270, "HSE06": 290}, "η": {"r²SCAN": 0.54, "LAK": 0.54, "HSE06": 0.54}}], "other_atoms_within_4_Å": {"columns": "the atom (and its neighbours), its distance from the defect in Å, C_Q in MHz in the perfect film in r²SCAN, the same here in r²SCAN, LAK and HSE06, and η here in r²SCAN", "rows": ["O 100 (InGaZn) 1.96 5.26 4.01 3.78 4.15 0.73", "Zn 59 (4 O) 2.52 -33.5 -20.0 -20.2 -20.8 0.81", "In 31 (5 O) 2.85 -126 -98 -96 -104 0.62", "O 106 (In3) 2.97 6.24 6.40 5.99 6.68 0.71", "O 163 (In2Ga) 3.00 4.15 3.99 3.69 4.21 0.35", "O 98 (In3Zn) 3.04 -2.23 2.03 1.84 2.15 0.62", "In 28 (5 O) 3.10 206 -329 -325 -350 0.22", "Ga 36 (4 O) 3.24 18.1 16.1 16.1 16.7 0.62", "Ga 34 (4 O) 3.33 16.3 17.0 16.9 17.5 0.79", "O 72 (InGa2) 3.36 5.22 5.41 5.06 5.60 0.34", "Zn 57 (4 O) 3.44 -13.9 -14.7 -15.0 -15.2 0.84", "O 136 (InGaZn) 3.47 4.69 4.63 4.31 4.84 0.47", "O 139 (In2Ga) 3.48 -3.62 -3.48 -3.23 -3.64 0.75", "O 140 (In3Zn) 3.78 2.62 2.55 2.34 2.67 0.46", "In 15 (5 O) 3.83 244 252 248 268 0.38", "O 151 (Ga3Zn) 3.95 2.73 2.69 2.58 2.76 0.73", "O 122 (In2Ga, was In2GaZn) 3.98 -3.31 4.94 4.61 5.17 0.89"]}, "run_times": ["r²SCAN ground state, with core levels and field gradients, in VASP, 2 runs (168 to 169 atoms): 496 to 647 s each on 16 vCPUs (AMD EPYC).", "LAK ground state, with core levels and field gradients, in VASP (169 atoms): 815 s on 16 vCPUs (AMD EPYC).", "HSE06 ground state, with core levels and field gradients, in VASP (169 atoms): 3,812 s on 16 vCPUs (AMD EPYC)."]}